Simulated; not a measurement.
{"formula": "CaSb2O(PO4)2", "space_group": "Pnma", "property": "relaxed structure and formation energy", "method": {"name": "r²SCAN", "program": "dft", "known_error": "On oxides and halides in our tests, it missed measured formation enthalpies by 0.07 eV per atom and volumes by 1% on average. Its competing phases and elements may have used any of our builds. Put on one zero, their energies agreed within 0.13 meV per atom in nine of ten, but about one magnetic run in fifty ended in another state."}, "notes": ["A learned potential took the relaxation's first steps, and DFT finished it. No distortion of lower symmetry was looked for, except any that an order of spins or orbitals brings, so the crystal may be unstable against one.", "The values with spin–orbit coupling rest on a further run, with no atom moved. All the others leave it out.", "The hull is built from a list of measured and predicted phases of these elements, in the same method. Most of those were relaxed by a learned potential and then loosely by DFT, which in a few left the potential's cell as it was.", "A label such as Sb1 counts that element's sites, in the structure's order.", "The formation energy is relative to fcc Ca, rhombohedral Sb, black P (measured enthalpies usually start from red P or else from white P, which lies higher) and O₂ molecules.", "Our list of phases has no other structure of this formula, so none was compared.", "The relaxed crystal is itself among the listed phases, one from the Materials Project.", "The gap in r²SCAN is typically 20 to 30% too narrow, by our tests."], "structure": {"cell": {"a": 15.725, "b": 6.927, "c": 6.984}, "sites": [["Ca", "4c", 0.2196, 0.25, 0.0825], ["Sb", "4a", 0, 0, 0], ["Sb", "4c", 0.1156, 0.25, 0.6], ["P", "4c", 0.3073, 0.25, 0.5822], ["P", "4c", 0.4188, 0.25, 0.099], ["O", "4c", 0.0785, 0.25, 0.8785], ["O", "4c", 0.2401, 0.25, 0.7482], ["O", "4c", 0.2548, 0.25, 0.3997], ["O", "4c", 0.4704, 0.25, 0.9153], ["O", "4c", 0.4825, 0.25, 0.2752], ["O", "8d", 0.1387, 0.5639, 0.099], ["O", "8d", 0.1397, 0.5731, 0.6152]], "relaxed_in": "r²SCAN", "before_relaxation": {"source": "a calculated one from the Materials Project", "space_group": "Pnma", "cell": {"a": 15.791, "b": 7.002, "c": 7.149}, "sites": [["Ca", "4c", 0.2213, 0.25, 0.0982], ["Sb", "4a", 0, 0, 0], ["Sb", "4c", 0.1169, 0.25, 0.6071], ["P", "4c", 0.3081, 0.25, 0.5984], ["P", "4c", 0.4204, 0.25, 0.1073], ["O", "4c", 0.0759, 0.25, 0.8805], ["O", "4c", 0.2418, 0.25, 0.7637], ["O", "4c", 0.254, 0.25, 0.4187], ["O", "4c", 0.4719, 0.25, 0.9265], ["O", "4c", 0.484, 0.25, 0.2815], ["O", "8d", 0.1375, 0.5635, 0.1118], ["O", "8d", 0.1388, 0.5741, 0.6244]]}}, "values": {"formation_energy_eV_per_atom": -2.194, "energy_above_hull_meV_per_atom": 105, "cohesive_energy_eV_per_atom": 5.02, "band_gap_eV": 2.56, "gap_is_direct": false, "least_direct_gap_eV": 2.6, "density_g_per_cm3": 4.27, "volume_Å3_per_atom": 13.58, "magnetic_order": "none", "formation_energy_with_spin_orbit_eV_per_atom": -2.186, "band_gap_with_spin_orbit_eV": 2.5, "least_direct_gap_with_spin_orbit_eV": 2.54, "dimensions_of_bonding": 3, "is_polar": false, "nearest_neighbours_Å": {"P–O": 1.52, "Sb–O": 2.03, "Ca–O": 2.28}, "neighbours": {"Ca": "7 O at 2.28 to 2.64 Å", "Sb1": "6 O (2 at 2.29, 2 at 2.33 and 2 at 2.35 Å) [SbO₆ octahedron, angles 75 to 105°]", "Sb2": "6 O (5 at 2.03 to 2.29 and 1 at 2.60 Å)", "P1 and P2": "4 O at 1.52 to 1.59 Å", "O1": "3 Sb (1 at 2.03 and 2 at 2.29 Å) and 1 Ca at 2.64 Å", "O2, O6 and O7": "1 P at 1.54 to 1.57 Å, 1 Sb at 2.21 to 2.33 Å and 1 Ca at 2.36 to 2.54 Å", "O3": "1 P at 1.52 Å, 1 Ca at 2.28 Å and 1 Sb at 2.60 Å", "O4": "1 P at 1.52 Å and 1 Sb at 2.29 Å (P–O–Sb 125°)", "O5": "1 P at 1.59 Å and 2 Sb at 2.35 Å"}, "shortest_distances_of_other_pairs_Å": {"Sb–Sb": 3.46, "Ca–Sb": 3.75}, "lowest_mixture_of_other_formulas": [{"formula": "SbPO4", "space_group": "P2_1/m", "share_of_atoms": 0.429, "formation_energy_eV_per_atom": -2.025, "structure_is_from": "the Materials Project"}, {"formula": "Ca2P2O7", "space_group": "P4_1", "share_of_atoms": 0.393, "formation_energy_eV_per_atom": -3.003}, {"formula": "Sb2O3", "space_group": "Fd-3m", "share_of_atoms": 0.179, "formation_energy_eV_per_atom": -1.406, "structure_is_from": "the Materials Project"}], "energy_above_that_mixture_meV_per_atom": 105}, "notes_on_the_results": {"notes": ["Through its 7 O, Ca shares edges with 3 Sb and 1 P, and corners with 3 Sb and 4 P. Through its 6 O, Sb1 shares edges with 2 Ca and 2 Sb, and corners with 2 Sb (Sb–O–Sb 121°) and 4 P. Through its 6 O, Sb2 shares edges with 1 Ca and 1 P, and corners with 3 Ca, 2 Sb (Sb–O–Sb 121°) and 3 P. Through its 4 O, P1 shares an edge with 1 Sb, and corners with 4 Ca and 2 Sb. Through its 4 O, P2 shares an edge with 1 Ca, and corners with 5 Sb.", "No moments survive from a start with parallel spins.", "The band gap is indirect, from Γ to the zone-boundary point k = (0.5, 0, 0.5). The least direct gap lies at the zone-boundary point k = (0.5, 0, 0.5). Here k is in the reciprocal axes of the conventional cell."]}, "run_times": {"relaxation_and_ground_state": ["The learned potential PET-MAD, first guess at the structure, which DFT may not use (56 atoms): 13 s on 4 vCPUs (AMD EPYC).", "r²SCAN single point, 2 runs (56 atoms): 33 s (18 k-points, spin-polarised) and 72 s (60 k-points) on 16 vCPUs (Intel Xeon).", "r²SCAN single point (56 atoms, 8 k-points): 50 s on 4 vCPUs (Intel Xeon).", "r²SCAN relaxation (56 atoms, 18 k-points, 8 steps): 28 s on 16 vCPUs (Intel Xeon).", "r²SCAN single point with band energies, 2 runs (56 atoms, 18 k-points): 35 s (bands at 18 k-points) and 38 s (bands at 37 k-points) on 16 vCPUs (Intel Xeon).", "r²SCAN+SOC single point with band energies (56 atoms, 8 k-points, bands at 10 k-points): 64 s on 16 vCPUs (Intel Xeon).", "Together these used 76 vCPU-minutes."]}}